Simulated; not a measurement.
{"formula": "Sc4Co2Sn5", "space_group": "P2/m", "property": "altermagnetism and spin splitting", "method": {"name": "r²SCAN", "program": "dft", "known_error": "Its classing of a given order agreed with a second analysis for all 137 antiferromagnets in our tests, so it is as sure as the calculated order and structure."}, "notes": ["In the calculated order, spins are opposed in all of the Co–Co pairs at 2.72 Å and in none at 3.32 Å. The real crystal's pattern can be another.", "The values leave out spin–orbit coupling.", "The remaining notes are on the crystal's structure and ground state.", "r²SCAN puts the magnetic metals Cr, Fe and Co too low in energy beside many of their compounds, so one that has been made can seem unstable, most of all where that element is among its competing phases.", "r²SCAN can give a metal moments that are too large, or that the real one lacks, and can choose the wrong order."], "caution": "The crystal's structure or ground state is in some doubt; see the notes after the results.", "values": {"is_altermagnet": false, "largest_spin_moment_within_a_sphere_μB": 1.05}, "structure": {"cell": {"a": 7.454, "b": 3.318, "c": 9.149, "beta": 92.94}, "sites": [["Sc", "2m", 0.2993, 0, 0.1522], ["Sc", "2m", 0.3003, 0, 0.5669], ["Co", "2n", 0.4194, 0.5, 0.3632], ["Sn", "1b", 0, 0.5, 0], ["Sn", "2n", 0.0498, 0.5, 0.339], ["Sn", "2n", 0.364, 0.5, 0.8581]], "relaxed_in": "r²SCAN", "starting_structure": "a calculated one from the Alexandria database"}, "ground_state": {"method": "r²SCAN", "program": "dft", "energy_above_hull_meV_per_atom": 68, "magnetic_order": "antiferromagnetic", "kind_of_order_is_decided_in_this_method": false}, "notes_on_the_results": {"notes": ["It isn't an altermagnet, since a translation takes one spin's atoms to the other's, which makes the two spins' bands the same at every k-point. None of the orders that were searched is one.", "The remaining notes are on the crystal's structure and ground state.", "The magnetic order is undecided, since the lowest states are too close to rank with confidence."]}}